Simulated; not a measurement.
{"material": "amorphous As₂₂Sb₂₁Ge₂₀Te₃₇", "family": "selector and phase-change alloys", "design": {"base": "Te", "second": "As", "second_percent": 22, "third": "Ge", "third_percent": 20, "fourth": "Sb", "fourth_percent": 21}, "nominal_atomic_percent": {"As": 22.0, "Ge": 20.0, "Sb": 21.0, "Te": 37.0}, "method": "One cell of this glass, which learned potentials quenched from the melt and DFT then relaxed. One cell's values scatter about the glass's. The melts were cooled under a load, which was chosen to bring six trial glasses near their measured densities. So fast a quench leaves more disorder than a real glass has, and the composition may really crystallise or unmix. VASP then calculated the cells in r²SCAN+rVV10 at one k-point, without spin. A cell counts as relaxed if no force is over 0.15 eV/Å. A learned potential proposes how the ions follow a strain or a field, and directions in which it slides are pinned. That can leave one cell's modulus a fifth too high. The moduli are Voigt's averages, an upper bound. Neighbours are counted within 0.4 Å of the sum of their covalent radii but not across four-membered rings, and their means are over the atoms. The mean bond length averages each kind of bond's median. The formation energy is from the elements' crystals and molecules, whose runs had their own cutoff and k-meshes, with no correction. The electrons' responses are plain r²SCAN's. The spectrum is of independent electrons on a finer mesh, with the empty bands raised by HSE06's shift. Tauc's line is fitted where α is 100,000 to 400,000 per cm. The index is at 1550 nm, from that spectrum alone. The index leaves out the defects' absorption, below the Tauc gap or under 0.25 eV in r²SCAN. A nearly gapless cell's index can be a fifth from the others'.", "check_against_measurements": {"summary": "Against measurements on chalcogenide films and glasses, this method's mean error, and its root-mean-square error in a change, were: density 3% low and 4% (32 cases, and 1 with no value); Young's modulus 14% low and 20% (32 cases); index 7% high and 11% (18 cases); dielectric constant κ 4% high and 24% (8 cases, and 2 with no value); Tauc gap 22% low and 29% (27 cases). Over amorphous materials of all sorts, they were 1% high and 2% for 50 bond lengths, and 1% high and 13% for 53 coordination numbers. Between like materials the Tauc gap did no better than predicting no change. There were too few cases to judge dielectric constant κ. No formation energy or thermal conductivity was compared.", "properties": {"density": {"bar": "met", "least_change_taken_as_resolved": "10%"}, "Young's modulus": {"bar": "missed, with an error in a change of 20%, against a bar of 13% and 44% for predicting no change", "least_change_taken_as_resolved": "22%"}, "refractive index": {"bar": "missed, with an error in a change of 11%, against a bar of 3.5% and 22% for predicting no change", "least_change_taken_as_resolved": "13%"}, "mean bond length": {"bar": "missed, with an error in a change of 2.7% among films, against a bar of 2% and 22% for predicting no change", "least_change_taken_as_resolved": "4%"}, "mean coordination number": {"bar": "missed, with an error in a change of 13% (15% among films), against a bar of 10% and 69% for predicting no change", "least_change_taken_as_resolved": "17%"}}, "failed": {"Tauc gap, between like materials": "an error in a change of 29%, against a bar of 9% and 24% for predicting no change"}}, "atoms_in_the_cell": {"As": 21, "Ge": 20, "Sb": 21, "Te": 36}, "density_g_per_cm3": 5.524, "youngs_modulus_gpa": 28.885, "mean_coordination": 2.939, "mean_bond_length_angstrom": 2.678, "formation_energy_ev_per_atom": 0.058, "bulk_modulus_gpa": 21.423, "shear_modulus_gpa": 11.325, "failures": [], "structure_from_the_learned_potential": {"cubic_cell_side_angstrom": 14.475, "positions_angstrom": {"As": [[7.056, 3.783, 7.15], [10.044, 11.176, 11.693], [12.313, 6.606, 5.106], [4.198, 9.707, 11.656], [8.661, 2.168, 6.221], [1.454, 7.947, 3.719], [7.247, 14.018, 12.719], [6.628, 4.49, 3.94], [13.9, 13.634, 4.756], [0.262, 12.988, 9.064], [12.039, 12.052, 4.167], [8.193, 4.978, 9.069], [0.434, 8.966, 6.904], [0.899, 5.205, 13.102], [5.591, 3.542, 11.542], [8.705, 0.075, 0.191], [9.053, 12.407, 1.416], [13.812, 5.584, 1.465], [3.422, 11.174, 5.087], [5.741, 9.198, 9.787], [11.64, 4.934, 6.809]], "Ge": [[11.446, 12.705, 1.854], [2.367, 9.598, 8.328], [9.502, 9.294, 10.228], [9.746, 6.564, 2.268], [7.958, 13.207, 3.588], [12.893, 4.759, 3.573], [0.172, 14.023, 2.458], [10.057, 1.689, 8.176], [9.981, 3.998, 5.302], [8.609, 5.78, 4.379], [11.498, 5.705, 0.675], [5.414, 1.998, 7.857], [9.858, 6.343, 7.789], [3.451, 13.109, 6.725], [2.521, 12.044, 8.795], [4.624, 4.598, 0.849], [12.396, 1.23, 4.945], [3.543, 12.59, 3.026], [7.661, 11.732, 11.903], [4.747, 6.053, 4.01]], "Sb": [[13.927, 8.212, 1.947], [6.994, 9.685, 13.462], [2.077, 8.386, 10.665], [7.535, 7.83, 11.299], [4.373, 8.355, 2.641], [1.924, 0.685, 5.901], [13.911, 7.246, 12.124], [7.233, 4.001, 1.216], [0.795, 10.439, 4.631], [1.968, 4.223, 10.834], [4.898, 13.949, 14.094], [11.514, 7.755, 9.427], [0.468, 6.399, 5.783], [4.688, 9.043, 7.093], [6.616, 11.728, 9.398], [13.326, 2.399, 10.368], [11.032, 12.748, 9.732], [13.937, 13.199, 12.996], [13.996, 2.945, 13.211], [9.879, 9.975, 14.407], [3.759, 0.767, 3.625]], "Te": [[7.003, 11.017, 4.782], [3.771, 2.989, 13.452], [3.119, 2.957, 7.105], [5.865, 14.202, 6.499], [3.708, 12.243, 11.174], [11.162, 7.42, 13.168], [12.586, 0.46, 1.177], [4.194, 7.079, 0.123], [0.895, 8.793, 13.977], [5.337, 11.709, 1.286], [8.855, 10.571, 8.059], [7.17, 8.96, 2.841], [6.516, 0.927, 1.527], [14.337, 4.814, 9.095], [10.556, 8.999, 2.675], [4.047, 6.322, 6.559], [1.152, 0.628, 10.401], [14.454, 3.168, 4.863], [1.837, 1.336, 1.635], [1.4, 11.845, 1.632], [8.74, 14.373, 9.52], [11.256, 3.517, 13.737], [3.073, 4.326, 2.962], [10.809, 3.204, 2.974], [7.842, 3.395, 12.756], [14.056, 11.214, 10.918], [3.876, 6.268, 10.367], [8.494, 7.749, 6.048], [5.271, 1.172, 10.322], [12.763, 11.13, 0.212], [12.432, 9.689, 7.536], [7.805, 6.76, 0.587], [10.17, 3.553, 10.006], [11.626, 14.448, 11.995], [12.442, 0.841, 7.66], [10.126, 13.473, 5.242]]}}, "structure_relaxed_by_dft": {"cubic_cell_side_angstrom": 14.517, "positions_angstrom": {"As": [[7.019, 3.745, 7.282], [10.122, 11.198, 11.679], [12.243, 6.678, 5.004], [4.195, 9.581, 11.745], [8.628, 2.231, 6.248], [1.402, 8.131, 3.679], [7.458, 14.186, 12.711], [6.508, 4.702, 4.013], [14.027, 13.659, 4.963], [0.067, 12.96, 9.164], [12.139, 12.079, 4.339], [8.194, 5.091, 9.098], [0.212, 9.188, 6.873], [1.116, 5.171, 13.114], [5.72, 3.409, 11.66], [8.775, 0.17, 0.268], [9.21, 12.54, 1.484], [13.909, 5.52, 1.431], [3.119, 11.269, 5.253], [5.706, 9.205, 9.805], [11.643, 5.016, 6.766]], "Ge": [[11.59, 12.822, 2.02], [2.218, 9.612, 8.315], [9.451, 9.352, 10.199], [9.863, 6.553, 2.291], [8.122, 13.417, 3.593], [12.956, 4.78, 3.569], [0.349, 13.953, 2.646], [10.106, 1.804, 8.167], [9.91, 4.102, 5.306], [8.558, 5.923, 4.388], [11.611, 5.8, 0.626], [5.452, 1.894, 8.029], [9.827, 6.44, 7.754], [3.388, 13.132, 6.986], [2.355, 12.005, 8.982], [4.664, 4.474, 0.799], [12.528, 1.262, 4.834], [4.139, 12.35, 3.148], [7.768, 11.827, 12.014], [4.629, 6.221, 3.73]], "Sb": [[13.981, 8.173, 1.798], [7.18, 9.767, 13.587], [2.216, 8.208, 10.556], [7.481, 7.91, 11.321], [4.261, 8.363, 2.154], [1.998, 0.683, 5.978], [14.175, 7.18, 12.069], [7.246, 3.937, 1.462], [0.588, 10.603, 4.437], [2.072, 4.106, 10.831], [5.006, 13.992, 13.894], [11.469, 7.762, 9.477], [0.348, 6.714, 5.772], [4.468, 9.424, 6.794], [6.551, 11.759, 9.585], [13.314, 2.349, 10.584], [11.035, 12.885, 9.789], [13.991, 13.238, 13.101], [14.135, 2.964, 13.402], [10.105, 10.036, 0.013], [4.041, 0.55, 3.88]], "Te": [[6.555, 11.313, 4.338], [3.823, 2.794, 13.477], [3.169, 2.908, 7.253], [5.862, 14.11, 6.707], [3.46, 12.071, 11.392], [11.402, 7.639, 13.258], [12.825, 0.527, 1.39], [4.401, 6.859, 14.245], [0.998, 8.827, 13.969], [5.14, 11.439, 0.534], [8.724, 10.753, 8.079], [7.033, 8.883, 2.645], [6.486, 0.691, 1.574], [14.354, 4.678, 9.239], [10.518, 9.106, 2.744], [3.893, 6.695, 6.234], [1.004, 0.502, 10.535], [0.03, 3.123, 4.815], [2.162, 1.063, 1.787], [1.526, 11.74, 1.828], [8.789, 0.062, 9.598], [11.364, 3.677, 13.601], [3.017, 4.34, 2.834], [10.782, 3.328, 2.974], [7.887, 3.161, 12.965], [13.977, 11.193, 11.086], [3.972, 6.098, 10.115], [8.467, 7.9, 6.051], [5.224, 1.056, 10.494], [12.893, 11.173, 0.395], [12.312, 9.761, 7.646], [7.87, 6.653, 0.617], [10.263, 3.749, 9.921], [11.578, 14.431, 12.202], [12.505, 1.007, 7.608], [10.143, 13.417, 5.382]]}}, "run_times": ["melt and quench on a learned NEP in LAMMPS, and an anneal on PET-MAD-S 1.6, 6 runs (98 to 102 atoms): 815 to 1,199 s each on 4 vCPUs (AMD EPYC).", "r²SCAN+rVV10 relaxation in VASP, 6 runs (98 to 102 atoms): 616 to 2,120 s each on 16 vCPUs (AMD EPYC, Intel Xeon).", "r²SCAN response to a field in VASP, 3 runs (98 to 102 atoms): 2,691 to 4,891 s each on 16 vCPUs (AMD EPYC, Intel Xeon).", "r²SCAN+rVV10 force constants in VASP, 3 runs (98 to 102 atoms): 586 to 947 s each on 16 vCPUs (AMD EPYC).", "r²SCAN+rVV10 elastic constants in VASP, 6 runs (98 to 102 atoms): 752 to 1,114 s each on 16 vCPUs (AMD EPYC, Intel Xeon).", "HSE06 levels in VASP, 4 runs (98 to 102 atoms): 196 to 334 s each on 16 vCPUs (AMD EPYC, Intel Xeon).", "r²SCAN optical spectrum in VASP, 4 runs (98 to 102 atoms): 450 to 781 s each on 16 vCPUs (AMD EPYC).", "r²SCAN response to a field in VASP, with no result: 105 s on 16 vCPUs (AMD EPYC)."]}